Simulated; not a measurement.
{"formula": "Mg2ScPaN4", "space_group": "P2/m", "property": "spin–orbit splittings at the band edges", "method": {"name": "r²SCAN with spin–orbit coupling", "program": "dft", "known_error": "In our tests on 11 semiconductors with no atom heavier than tellurium, r²SCAN's split-off energies were typically 5% under the measured ones (in Carrier and Wei, arXiv:cond-mat/0403409), while its gaps are usually too narrow, and its spin splittings have had only one test against measurement (Sakano et al., arXiv:1205.3005)."}, "notes": ["The bands, and so the gap, were made self-consistent with spin–orbit coupling, with no atom moved.", "The crystal has an inversion, which with time reversal keeps every level twofold, so no band's spins are split.", "Coordinates of k are in the reciprocal axes of the conventional cell.", "The remaining notes are on the crystal's structure and ground state.", "Few compounds of Pa have been made, so a missing competing phase is likelier than usual.", "The gap in r²SCAN is typically 20 to 30% too narrow, by our tests.", "With spin–orbit coupling a gap in r²SCAN is usually too narrow, so it needn't be nearer the real one than the gap without."], "structure": {"cell": {"a": 5.464, "b": 3.368, "c": 5.665, "beta": 108.82}, "sites": [["Mg", "1a", 0, 0, 0], ["Mg", "1f", 0, 0.5, 0.5], ["Sc", "1e", 0.5, 0.5, 0], ["Pa", "1g", 0.5, 0, 0.5], ["N", "2m", 0.2631, 0, 0.754], ["N", "2n", 0.2584, 0.5, 0.2514]], "relaxed_in": "r²SCAN", "starting_structure": "a calculated one from the Alexandria database"}, "values": {"r²SCAN_gap_without_the_coupling_eV": 1.64, "r²SCAN_gap_with_the_coupling_eV": 1.41, "valence_top_at": "zone-boundary point k = (0, 0.5, 0.5)", "conduction_bottom_at": "zone-boundary point k = (0.5, 0, −0.5)", "valence_spin_splitting_meV": 0, "valence_spin_splitting_coefficient_α_eV_Å": 0, "conduction_spin_splitting_meV": 0, "conduction_spin_splitting_coefficient_α_eV_Å": 0}, "ground_state": {"method": "r²SCAN", "program": "dft", "energy_above_hull_meV_per_atom": 56, "magnetic_order": "none"}, "notes_on_the_results": {"notes": ["Without the coupling, neither edge is a threefold level that lies clear of the other bands, so no split-off energy is given."]}, "run_times": {"this_property": ["r²SCAN+SOC single point with band energies (8 atoms, 96 k-points, with a search for the band edges over many further k-points): 11 s on 16 vCPUs (Intel Xeon)."]}}